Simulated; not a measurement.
{"formula": "Li2FeV(PO4)2(OH)2", "space_group": "P-1", "property": "Bader charges", "method": {"name": "r²SCAN+U (U = 2.5 eV on Fe and 1 eV on V), with Bader's analysis of the density", "program": "our DFT code", "known_error": "In our tests on over 100 crystals, our DFT code's and VASP's mean charges of an element differed by 0.01 e in the median, and by about 0.3 e at most, in perchlorates, where our DFT code's match a calculation with all the electrons."}, "notes": ["Sites are numbered by element in the order of the structure's list, and are given only where an element's atoms differ by 0.05 e or more.", "A Bader charge is not an oxidation state: in a salt it's usually smaller, and in an alloy it also counts how the atoms share the space.", "Our own script averages the atoms' charges, and gives any maximum of the density on a bond between two like atoms of a non-metal or metalloid to those atoms.", "The remaining notes are on the crystal's structure and ground state.", "In our tests on oxides, the gap in r²SCAN with a U missed measured ones by 0.5 eV on average, and was about as often too wide as too narrow.", "r²SCAN+U can choose the wrong magnetic order, or give one to a crystal that really has none."], "values": {"mean_charges_e": {"Li": 0.91, "Fe": 2.05, "V": 2.04, "H": 0.61, "P": 3.88, "O": -1.49}, "charges_of_unlike_sites_e": {"O1": -1.56, "O2": -1.3, "O3": -1.53, "O4": -1.54, "O5": -1.54}, "mean_basin_volumes_Å3": {"Li": 3.1, "Fe": 7.5, "V": 7.8, "H": 1.7, "P": 2.7, "O": 14.5}}, "structure": {"cell": {"a": 5.112, "b": 5.352, "c": 7.305, "alpha": 106.5, "beta": 108.92, "gamma": 97.6}, "sites": [["Li", "2i", 0.2533, 0.6058, 0.6732], ["Fe", "1a", 0, 0, 0], ["V", "1b", 0, 0, 0.5], ["H", "2i", 0.3598, 0.0628, 0.8443], ["P", "2i", 0.3244, 0.6365, 0.2694], ["O", "2i", 0.1142, 0.659, 0.383], ["O", "2i", 0.1627, 0.9537, 0.7768], ["O", "2i", 0.2675, 0.787, 0.1166], ["O", "2i", 0.3113, 0.3398, 0.1644], ["O", "2i", 0.3686, 0.2486, 0.5688]], "relaxed_in": "r²SCAN+U (U = 2.5 eV on Fe and 1 eV on V)", "starting_structure": "a calculated one from the Alexandria database"}, "ground_state": {"method": "r²SCAN+U", "program": "our DFT code", "energy_above_hull_meV_per_atom": 1, "magnetic_order": "antiferromagnetic"}, "run_times": {"this_property": ["Our DFT code, r²SCAN+U single point with Bader charges (36 atoms, 135 k-points, spin-polarised): 58 s on 16 vCPUs (AMD EPYC)."]}}